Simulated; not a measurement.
{"material": "amorphous SiO₂/largely crystalline HfO₂ with an oxide layer of Tl, at 10.9×10¹⁴ cations/cm²", "family": "thinner and thicker dipole layers between amorphous silica and largely crystalline hafnia", "design": {"dopant": "Tl", "codopant": null, "share": 50, "cations": 12}, "added_cations_1e14_per_cm2": {"Tl": 10.88}, "method": "Learned potentials made this structure. NEP89 quenched the two films, and PET-MAD relaxed them, and then, with every mass set to 25 u, melted the middle of the stack at 5000 K, held it at 3200 K for 4.5 ps, cooled it to 1400 K in 9 ps and then to 100 K, and relaxed it. r²SCAN at 500 eV (PAW, Γ point, dipole correction) then relaxed it for up to 12 steps, towards 0.12 eV/Å. Atoms tagged 0 stayed where the potentials put them, and those tagged 2 moved as one body. The undoped stacks' and crystalline oxides' values were calculated beforehand in the DFT code, with the same PAW files. A threshold shift is the vacuum step of a blank, which is the same stack with a layer of HfO₂, less this stack's. The blank's layer has as many cations as this one. What HSE06 adds to the blank is taken from a blank with eight. No cell was tested for whether bonds still join the silica to the hafnia.", "check_against_measurements": "At this dose the method failed its check. With La, Al and Y, mean shifts from the blank were 0.37 V off, where predicting no shift gives 0.29, though the three came out in the measured order. From the stack with no layer, which wasn't the check's zero, they were 0.20 V off. The measured values were interpolated or scaled from other doses, and the other elements and quantities are unchecked at this one. No measured shift was compared for Tl.", "limits": "There is no silicon channel, gate metal or fixed charge, and the layer was put at the interface by hand. The potentials have no explicit long-range electrostatics. PET-MAD's energies favour large dipoles more than r²SCAN's do, so it probably exaggerates differences between layers. The slab's free faces can set its gap. The melt's height is fixed by an assumed volume for each oxide, which the added thickness mostly repeats.", "note": "This is one small glass. Its step scatters from glass to glass by 0.6 to 1.2 V, depending on the layer, so only the mean of many is a prediction. A state's shares are as the DFT code divides it among the atoms, and another division would give other shares.", "zero_of_the_shifts": "The blank only adds HfO₂ to HfO₂, which should shift nothing, yet its vacuum step lies 0.41 ± 0.05 V from that of the stack with no layer, for an unknown cause. So the zero of these shifts is unsure by about that much, and those from the blank were mostly more negative than the measured ones.", "threshold_shift_of_all_cells_V": {"mean": -1.462, "standard_error": 0.076, "cells": 119, "mean_from_the_stack_with_no_layer": -1.042}, "r2SCAN": {"vacuum_step_hafnia_less_silica_eV": 0.434, "slab_gap_eV": 2.768, "highest_filled_state_shares": {"O": 0.63, "Si": 0.0, "Hf": 0.03, "Tl": 0.34}, "lowest_empty_state_shares": {"O": 0.26, "Si": 0.0, "Hf": 0.03, "Tl": 0.71}, "threshold_shift_V": -2.505, "largest_force_left_eV_per_angstrom": 0.117, "dopants": {"Tl": {"effective_coordination_number": 2.85, "oxygen_bond_angstrom": 2.53, "share_of_its_oxygens_on_Si": 0.12, "share_of_its_oxygens_on_Hf": 0.92}}, "Si_O_Si_bridges": 46, "oxygens_on_one_Si": 4, "O_O_bonds": 0}, "structure_from_the_learned_potentials": {"cell_angstrom": [10.5, 10.5, 31.0], "elements": "O O O Si O O Si Si O O O O O O Si O O Si Si O O O Si O O Si Si Si Si O O O Si Si O O O O O O O O O Si O Si O O O O O O Si Si Si O Si O Si O Si O O Si O Si Si O O O O O O O Hf Hf O O O Hf O O O Hf O Hf Hf O O O O Hf O Hf O O Hf O Hf O Hf O O Hf O Hf O O O O O O Hf O O O O Hf Hf Hf O O O O O Hf O Hf O O O Hf Hf Hf O O Hf O Hf O O O O O O O Tl Tl Tl O Tl Tl Tl O Tl O O Tl Tl Tl Tl Tl", "tags": "010101000100110001111001111100000010100001110011001100111000000011110011212111122111122221111111211112222122122221112211222111121211211221221121111111111111111111", "positions_angstrom": [[1.491, 1.993, 9.045], [0.675, 8.212, 12.354], [9.067, 2.102, 5.54], [4.528, 9.186, 12.007], [9.126, 8.83, 7.697], [4.362, 5.381, 11.4], [10.117, 4.784, 8.421], [3.852, 3.66, 6.708], [1.049, 8.034, 7.764], [4.611, 8.577, 10.517], [8.272, 7.332, 5.697], [5.706, 0.946, 8.266], [9.294, 6.253, 11.976], [0.344, 10.125, 9.26], [5.2, 6.271, 7.323], [8.322, 10.027, 5.502], [3.523, 3.583, 8.269], [0.684, 0.981, 10.05], [2.854, 5.659, 11.024], [9.823, 1.661, 10.61], [8.663, 8.848, 11.96], [2.605, 4.09, 5.796], [10.39, 8.672, 8.7], [1.6, 0.69, 11.362], [2.09, 6.012, 12.457], [9.652, 4.69, 11.585], [7.44, 9.873, 11.663], [8.387, 2.089, 11.204], [1.323, 4.971, 6.171], [8.034, 4.657, 5.893], [4.728, 7.453, 6.317], [4.507, 6.543, 8.77], [7.152, 0.854, 9.018], [3.943, 8.838, 6.613], [2.525, 7.069, 10.182], [4.949, 4.838, 6.619], [9.938, 4.701, 9.994], [9.481, 3.463, 7.717], [6.614, 1.457, 5.821], [8.233, 0.871, 7.798], [0.058, 4.29, 5.431], [7.258, 10.074, 10.036], [0.303, 4.114, 12.492], [3.733, 7.823, 9.407], [1.112, 4.947, 7.799], [1.286, 8.006, 6.151], [7.333, 2.162, 9.962], [3.518, 2.33, 10.699], [4.82, 10.1, 6.186], [6.773, 6.34, 7.584], [8.409, 3.595, 11.823], [10.037, 7.758, 9.975], [9.26, 3.594, 6.1], [5.319, 1.043, 6.676], [2.654, 3.083, 9.539], [3.409, 8.348, 12.879], [2.987, 1.38, 11.934], [9.29, 6.03, 7.782], [9.034, 8.709, 6.073], [0.013, 8.662, 5.423], [8.076, 6.075, 6.7], [2.578, 8.879, 5.763], [1.52, 6.485, 5.674], [8.101, 0.973, 6.176], [6.127, 9.261, 12.425], [1.988, 7.538, 13.106], [9.811, 7.76, 11.574], [2.823, 0.374, 19.03], [3.565, 8.89, 8.192], [4.25, 2.17, 6.28], [4.107, 0.22, 12.034], [7.856, 0.888, 12.2], [6.948, 5.403, 24.87], [2.895, 4.421, 15.037], [4.236, 5.64, 24.97], [0.355, 9.064, 20.378], [9.12, 10.203, 20.418], [0.343, 1.865, 22.762], [2.078, 3.701, 21.451], [4.353, 1.738, 25.01], [8.26, 0.289, 25.012], [3.954, 1.418, 21.078], [0.412, 9.516, 18.417], [9.313, 5.88, 21.235], [1.944, 0.499, 16.044], [7.018, 7.331, 24.184], [1.454, 3.596, 23.401], [5.314, 7.353, 25.403], [0.034, 3.521, 24.99], [1.44, 10.314, 21.391], [9.967, 5.378, 15.219], [9.531, 1.927, 21.004], [5.194, 8.851, 20.122], [7.229, 9.032, 20.581], [8.349, 1.482, 22.639], [2.24, 2.717, 17.596], [9.61, 9.111, 24.805], [0.212, 7.383, 21.536], [2.674, 2.378, 15.502], [7.435, 9.246, 18.604], [5.904, 2.051, 20.637], [8.076, 8.089, 25.577], [8.363, 6.214, 23.039], [9.226, 5.14, 24.564], [5.743, 1.987, 23.577], [2.815, 2.751, 19.774], [2.767, 2.147, 23.928], [4.946, 5.428, 23.155], [0.714, 2.96, 14.983], [2.382, 5.053, 24.407], [3.031, 0.03, 25.169], [8.535, 9.044, 23.095], [6.438, 3.909, 23.422], [4.628, 2.186, 15.613], [3.428, 9.65, 22.793], [0.619, 1.994, 19.653], [10.309, 6.8, 25.05], [4.226, 8.967, 24.64], [8.253, 0.55, 18.199], [3.523, 9.876, 20.7], [4.683, 3.688, 25.485], [5.544, 0.048, 25.13], [8.071, 3.328, 24.468], [4.829, 2.781, 19.158], [7.88, 7.135, 20.547], [1.933, 6.152, 20.433], [6.441, 0.23, 21.448], [9.437, 1.832, 24.347], [9.174, 3.854, 20.996], [0.258, 0.383, 24.957], [2.653, 6.494, 22.166], [1.146, 0.882, 17.898], [6.88, 0.148, 23.504], [1.046, 4.805, 14.226], [9.784, 1.236, 17.165], [2.929, 7.381, 24.866], [1.74, 0.251, 23.436], [3.007, 4.842, 19.335], [1.346, 6.858, 23.658], [5.851, 8.802, 23.237], [6.412, 3.751, 21.475], [0.09, 5.156, 22.95], [0.888, 8.827, 23.773], [6.921, 1.194, 17.02], [2.111, 4.427, 10.274], [1.585, 7.154, 14.6], [6.354, 5.013, 10.255], [2.558, 8.586, 17.214], [5.938, 3.49, 17.156], [2.79, 2.042, 13.36], [1.968, 5.305, 17.232], [9.78, 7.619, 15.634], [9.546, 4.042, 18.259], [0.119, 5.744, 19.618], [8.73, 3.123, 15.149], [7.811, 1.875, 19.663], [2.299, 8.116, 19.912], [5.782, 7.644, 17.885], [0.155, 0.513, 14.29], [5.134, 5.913, 20.755], [5.262, 0.014, 15.939], [5.006, 4.217, 13.73]]}, "structure_after_r2SCAN": {"cell_angstrom": [10.5, 10.5, 31.0], "elements": "O O O Si O O Si Si O O O O O O Si O O Si Si O O O Si O O Si Si Si Si O O O Si Si O O O O O O O O O Si O Si O O O O O O Si Si Si O Si O Si O Si O O Si O Si Si O O O O O O O Hf Hf O O O Hf O O O Hf O Hf Hf O O O O Hf O Hf O O Hf O Hf O Hf O O Hf O Hf O O O O O O Hf O O O O Hf Hf Hf O O O O O Hf O Hf O O O Hf Hf Hf O O Hf O Hf O O O O O O O Tl Tl Tl O Tl Tl Tl O Tl O O Tl Tl Tl Tl Tl", "tags": "010101000100110001111001111100000010100001110011001100111000000011110011212111122111122221111111211112222122122221112211222111121211211221221121111111111111111111", "positions_angstrom": [[1.491, 1.993, 9.045], [0.71, 8.241, 12.316], [9.067, 2.102, 5.54], [4.579, 9.201, 11.963], [9.126, 8.83, 7.697], [4.373, 5.413, 11.346], [10.117, 4.784, 8.421], [3.852, 3.66, 6.708], [1.049, 8.034, 7.764], [4.662, 8.547, 10.489], [8.272, 7.332, 5.697], [5.706, 0.946, 8.266], [9.353, 6.248, 11.976], [0.369, 10.111, 9.278], [5.2, 6.271, 7.323], [8.322, 10.027, 5.502], [3.523, 3.583, 8.269], [0.718, 0.973, 10.072], [2.862, 5.678, 10.996], [9.845, 1.643, 10.609], [8.686, 8.836, 11.934], [2.605, 4.09, 5.796], [10.39, 8.672, 8.7], [1.664, 0.721, 11.362], [2.107, 6.062, 12.415], [9.721, 4.68, 11.604], [7.477, 9.872, 11.648], [8.413, 2.089, 11.194], [1.323, 4.971, 6.171], [8.034, 4.657, 5.893], [4.728, 7.453, 6.317], [4.507, 6.543, 8.77], [7.152, 0.854, 9.018], [3.943, 8.838, 6.613], [2.517, 7.083, 10.146], [4.949, 4.838, 6.619], [9.971, 4.69, 9.996], [9.481, 3.463, 7.717], [6.614, 1.457, 5.821], [8.233, 0.871, 7.798], [0.058, 4.29, 5.431], [7.275, 10.068, 10.02], [0.366, 4.128, 12.53], [3.74, 7.824, 9.401], [1.112, 4.947, 7.799], [1.286, 8.006, 6.151], [7.358, 2.168, 9.951], [3.56, 2.352, 10.658], [4.82, 10.1, 6.186], [6.773, 6.34, 7.584], [8.467, 3.592, 11.821], [10.035, 7.742, 9.959], [9.26, 3.594, 6.1], [5.319, 1.043, 6.676], [2.656, 3.087, 9.537], [3.444, 8.393, 12.825], [3.074, 1.401, 11.903], [9.29, 6.03, 7.782], [9.034, 8.709, 6.073], [0.013, 8.662, 5.423], [8.076, 6.075, 6.7], [2.578, 8.879, 5.763], [1.52, 6.485, 5.674], [8.101, 0.973, 6.176], [6.17, 9.233, 12.394], [2.028, 7.59, 13.071], [9.846, 7.76, 11.568], [3.354, 0.642, 19.052], [3.565, 8.89, 8.192], [4.25, 2.17, 6.28], [4.195, 0.236, 11.916], [7.87, 0.886, 12.182], [7.569, 5.619, 24.86], [3.145, 4.563, 14.88], [4.857, 5.856, 24.96], [0.922, 9.256, 20.375], [9.689, 10.409, 20.358], [0.948, 2.088, 22.744], [2.688, 3.872, 21.424], [4.973, 1.954, 24.999], [8.881, 0.505, 25.002], [4.525, 1.614, 21.089], [1.053, 9.652, 18.4], [9.916, 6.092, 21.237], [2.382, 0.656, 16.037], [7.638, 7.547, 24.173], [2.075, 3.812, 23.39], [5.935, 7.569, 25.393], [0.655, 3.737, 24.979], [1.992, 10.514, 21.382], [10.111, 5.464, 15.169], [10.112, 2.128, 21.008], [5.76, 9.058, 20.107], [7.802, 9.249, 20.566], [8.949, 1.702, 22.633], [2.755, 2.895, 17.522], [10.231, 9.327, 24.795], [0.826, 7.582, 21.519], [3.026, 2.532, 15.431], [7.922, 9.513, 18.576], [6.469, 2.265, 20.67], [8.697, 8.305, 25.566], [8.984, 6.43, 23.029], [9.847, 5.356, 24.553], [6.364, 2.203, 23.566], [3.379, 2.921, 19.764], [3.387, 2.363, 23.918], [5.567, 5.644, 23.145], [1.005, 3.057, 15.023], [3.003, 5.269, 24.397], [3.652, 0.246, 25.159], [9.156, 9.26, 23.084], [7.059, 4.125, 23.411], [5.013, 2.44, 15.464], [4.025, 9.845, 22.766], [1.145, 2.228, 19.604], [10.93, 7.016, 25.039], [4.846, 9.183, 24.629], [8.672, 0.82, 18.195], [4.094, 10.078, 20.696], [5.304, 3.904, 25.474], [6.165, 0.264, 25.119], [8.692, 3.544, 24.458], [5.395, 2.968, 19.168], [8.498, 7.366, 20.526], [2.536, 6.368, 20.389], [7.037, 0.44, 21.437], [10.058, 2.048, 24.336], [9.773, 4.063, 20.976], [0.879, 0.599, 24.947], [3.249, 6.672, 22.127], [1.664, 1.063, 17.919], [7.501, 0.364, 23.494], [1.213, 4.877, 14.221], [10.268, 1.315, 17.164], [3.55, 7.597, 24.855], [2.36, 0.467, 23.426], [3.556, 5.035, 19.264], [1.967, 7.074, 23.648], [6.472, 9.018, 23.226], [6.998, 3.973, 21.464], [0.701, 5.36, 22.929], [1.509, 9.043, 23.762], [7.327, 1.536, 17.058], [2.116, 4.437, 10.266], [1.69, 7.215, 14.571], [6.519, 5.493, 10.502], [3.017, 8.729, 17.203], [6.244, 3.812, 17.156], [2.988, 2.064, 13.33], [2.378, 5.408, 17.23], [10.048, 7.653, 15.845], [9.962, 4.256, 18.321], [0.708, 5.948, 19.598], [8.916, 3.299, 15.13], [8.358, 2.121, 19.69], [2.896, 8.348, 19.9], [6.263, 7.89, 17.872], [0.3, 0.631, 14.665], [5.734, 6.148, 20.771], [5.778, 0.308, 15.837], [5.288, 4.383, 13.763]]}, "run_times": ["melt and quench of 2 cells with the learned potential PET-MAD, 64 runs (162 atoms): 2,665 to 5,609 s each on 4 vCPUs (AMD EPYC, Intel Xeon).", "r²SCAN relaxation, 119 runs (162 atoms): 107 to 829 s each on 16 vCPUs (AMD EPYC, Intel Xeon).", "HSE06 single point, 4 runs (162 atoms): 426 to 900 s each on 16 vCPUs (AMD EPYC, Intel Xeon)."]}